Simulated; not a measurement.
{"formula": "Gd2CuPo2O6(SO4)2", "space_group": "P-1", "property": "orbital make-up of the electronic states", "method": {"name": "r²SCAN+U (U = 3 eV on Cu), with Löwdin's projections of the states", "program": "our DFT code", "known_error": "In our tests on eleven compounds of Cr to Ni, VASP's U, which acts on other orbitals than our DFT code's, gave the d states 1 to 9 points more of the valence edge, in one made the lowest empty state another band's, and moved the d states' centre up by up to 0.4 eV and the anion's p down by up to 0.6 in the five where those were compared, while another choice of orbitals often changes a share by 10 to 60% of itself."}, "notes": ["Our DFT code projects the states on free atoms' orbitals, made orthogonal by Löwdin's method, and our own script averages over energy, so counts and shares are approximate.", "A shell's centre is the mean energy of the middle 80% of its filled states, over all its element's atoms, and its marks are the means around their 10% and 90% points. Its count includes its share of the bonds, so a formally empty shell has one too.", "What a shell has below the lowest energy that is counted, as in the 2s bands of N, O and F, is left out, so its count can be short.", "r²SCAN puts Gd's filled 4f states about 3 eV too high, and its empty ones too low.", "Energies are from the valence-band top, and states are counted down to −12 eV. A shell may have gaps between its marks, so its centre is a mean and needn't be a level. Weight in a distant band can pull a mark far out, and the centre too.", "The U lowers the filled states of the shell that it acts on and raises the empty ones, so these figures depend on its size.", "The shares of the highest filled and the lowest empty state are means over any states that are degenerate with them. Those within 0.3 eV can differ, since a flatter band nearby can outweigh that state.", "The rest of the states lies in shells that aren't named, such as most elements' outer s, or in no orbital, as between the atoms. Most metals' empty p shells aren't projected on, so their neighbours' counts and shares take in part of that weight.", "The d shell of Gd is wide enough to take in part of the neighbours' states, so its weight in the filled states can be too high.", "These states are calculated without spin–orbit coupling, which would split Gd 4f and Po 6p.", "The remaining notes are on the crystal's structure and ground state.", "Nearly all the compounds of Po from which the hull is built are copies of like elements' compounds, so a missing competing phase is likelier than usual.", "In our tests on ten oxides and oxychlorides of divalent Cu, the gap in r²SCAN with a U missed measured ones by 0.4 eV on average, and was from 1.0 too narrow to 0.4 too wide.", "r²SCAN+U can choose the wrong magnetic order, or give one to a crystal that really has none."], "caution": "The crystal's structure or ground state is in some doubt; see the notes after the results.", "values": {"filled_shells": {"Gd 5d": {"electrons_per_atom": 1.1, "centre_eV": -3.56, "lower_mark_eV": -7.5, "upper_mark_eV": -1.4}, "Gd 4f": {"electrons_per_atom": 7.1, "centre_eV": -2.97, "lower_mark_eV": -3.3, "upper_mark_eV": -2.5}, "Cu 3d": {"electrons_per_atom": 9.2, "centre_eV": -3.09, "lower_mark_eV": -5.3, "upper_mark_eV": -1.0}, "Po 6p": {"electrons_per_atom": 1.8, "centre_eV": -4.21, "lower_mark_eV": -6.4, "upper_mark_eV": -1.7}, "S 3p": {"electrons_per_atom": 1.2, "centre_eV": -7.04, "lower_mark_eV": -7.5, "upper_mark_eV": -5.1}, "O 2p": {"electrons_per_atom": 4.9, "centre_eV": -3.12, "lower_mark_eV": -6.9, "upper_mark_eV": -1.1}}, "shares_within_0.3_eV_of_the_valence_band_top_percent": {"O 2p": 73, "Cu 3d": 21, "Gd 5d": 1, "Po 6p": 1, "the rest": 4}, "shares_within_0.3_eV_of_the_conduction_band_bottom_percent": {"Cu 3d": 63, "O 2p": 27, "Po 6p": 3, "Gd 5d": 1, "the rest": 5}, "shares_of_the_highest_filled_state_percent": {"O 2p": 75, "Cu 3d": 20, "Po 6p": 1, "Gd 5d": 1, "the rest": 3}, "shares_of_the_lowest_empty_state_percent": {"Cu 3d": 63, "O 2p": 26, "Po 6p": 4, "Gd 5d": 1, "Gd 4f": 1, "the rest": 6}}, "structure": {"cell": {"a": 5.254, "b": 7.961, "c": 8.186, "alpha": 60.75, "beta": 73.92, "gamma": 84.12}, "sites": [["Gd", "2i", 0.0551, 0.2544, 0.5233], ["Cu", "1a", 0, 0, 0], ["Po", "2i", 0.5133, 0.7316, 0.1323], ["S", "2i", 0.2715, 0.7438, 0.7546], ["O", "2i", 0.1794, 0.5788, 0.7453], ["O", "2i", 0.1515, 0.7346, 0.9436], ["O", "2i", 0.1845, 0.9167, 0.5975], ["O", "2i", 0.2599, 0.9418, 0.148], ["O", "2i", 0.2503, 0.5579, 0.3828], ["O", "2i", 0.2553, 0.1852, 0.7594], ["O", "2i", 0.4377, 0.2587, 0.2771]], "relaxed_in": "r²SCAN+U (U = 3 eV on Cu)", "starting_structure": "a guess, made by putting other elements into another crystal's structure, with its cell estimated from like compounds, by learned potentials and a fit to DFT's volumes"}, "ground_state": {"method": "r²SCAN+U", "program": "our DFT code", "energy_above_hull_meV_per_atom": 0, "magnetic_order": "antiferromagnetic"}, "notes_on_the_results": {"notes": ["The remaining notes are on the crystal's structure and ground state.", "The electrons with a U may settle in several states, and this is the lowest that a search found in this cell."]}, "run_times": {"this_property": ["Our DFT code, r²SCAN+U single point with density of states (42 atoms, 36 k-points, 392-point k-mesh for the density of states, spin-polarised): 5.6 min on 16 vCPUs (Intel Xeon)."]}}